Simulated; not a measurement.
{"formula": "Na3In(PO4)2", "space_group": "C2/m", "property": "surface energy and band edges", "of": {"face": "(1 1 1)", "termination": "half a plane of Na, with O at 0.14 Å beneath it as cut"}, "method": {"name": "r²SCAN on a slab, with HSE06 for the band edges that are marked so", "program": "dft", "known_error": "In our tests on ten faces, ionisation energies were on average 0.4 eV off in HSE06 and 0.8 in r²SCAN, and up to 1.1 and 1.7 too low (MgO), and seven faces' affinities 0.3 and 0.4 eV off on average, and up to 0.9 and 1.2; the surface energy is untested."}, "notes": ["The band edges are the crystal's own, and leave out the face's states in the gap.", "The cut leaves half of one plane on each side, and a face that ends in a whole plane can have very different values.", "The cut breaks 20.9 Na–O (2.26 to 2.90 Å) and 4.7 In–O (2.18 Å) bonds per nm², for the two new faces together.", "The slab is bare and stoichiometric. A learned potential (PET-OMat) chose its cut and starting positions, from which r²SCAN relaxed it, with its middle held. A reconstruction may have been missed.", "The remaining notes are on the crystal's structure and ground state.", "The gap in r²SCAN is typically 20 to 30% too narrow, by our tests."], "values": {"surface_energy_J_per_m2": 0.67, "ionisation_energy_eV": 6.41, "electron_affinity_eV": 2.17, "ionisation_energy_hse06_eV": 7.25, "electron_affinity_hse06_eV": 1.87, "gap_at_face_eV": 3.77, "filled_surface_states_above_valence_top_eV": 0.31, "empty_surface_states_below_conduction_bottom_eV": 0.15, "tensile_surface_stress_averaged_over_directions_N_per_m": 0.7, "outer_atoms_move_out_from_slab_middle_A": {"Na": -0.56}}, "structure": {"cell": {"a": 8.635, "b": 5.466, "c": 7.023, "beta": 90.14}, "sites": [["Na", "2a", 0, 0, 0], ["Na", "4i", 0.3104, 0, 0.7854], ["In", "2c", 0, 0, 0.5], ["P", "4i", 0.3469, 0, 0.2775], ["O", "4i", 0.2454, 0, 0.4571], ["O", "4i", 0.2493, 0, 0.099], ["O", "8j", 0.0452, 0.2701, 0.7213]], "relaxed_in": "r²SCAN", "starting_structure": "a calculated one from the Materials Project", "slab": {"atoms": 140, "thickness_A": 19.3, "surface_cell": {"a": 8.69, "b": 10.22, "gamma": 75.3}}}, "ground_state": {"method": "r²SCAN", "program": "dft", "energy_above_hull_meV_per_atom": 0, "magnetic_order": "none"}, "run_times": {"this_property": ["The learned potential PET-OMat, first guess at the structure, which DFT may not use (14 atoms): 8 s on 4 vCPUs (Intel Xeon).", "The learned potential PET-OMat, screening and relaxations of candidate slabs, 3 runs (at most 128 atoms): from 2.0 min (1 face) to 15 min (14 faces) on 16 vCPUs (Intel Xeon), summing to 21 min.", "r²SCAN relaxation in a fixed cell, 6 runs (cell with vacuum): from 26 s (42 atoms, 9 k-points, 7 steps) to 2.8 min (140 atoms, 4 k-points, 8 steps) on 16 vCPUs (Intel Xeon), summing to 5.7 min.", "r²SCAN single point, 10 runs: from 10 s (28 atoms, 48 k-points) to 72 s (140 atoms, 6 k-points, cell with vacuum) on 16 vCPUs (Intel Xeon), summing to 4.6 min.", "r²SCAN single point, 2 runs: 11 s (14 atoms, 72 k-points) and 41 s (42 atoms, 6 k-points, cell with vacuum) on 4 vCPUs (Intel Xeon).", "r²SCAN single point with band energies, 3 runs (cell with vacuum): from 50 s (70 atoms, 12 k-points, bands at 22 k-points) to 5.7 min (140 atoms, 6 k-points, bands at 17 k-points) on 16 vCPUs (Intel Xeon), summing to 7.5 min.", "r²SCAN single point with band energies, 2 runs (14 atoms, bands at 1 k-point): 7 s (36 k-points) and 7 s (48 k-points) on 4 vCPUs (Intel Xeon).", "HSE06 single point with band energies (14 atoms, 36 k-points, bands at 1 k-point): 12 s on 16 vCPUs (Intel Xeon).", "HSE06 single point, 3 runs (cell with vacuum): from 44 s (42 atoms, 6 k-points) to 3.5 min (84 atoms, 4 k-points) on 16 vCPUs (Intel Xeon), summing to 5.7 min.", "Together these used 12 vCPU-hours.", "These runs were for 3 cuts of its faces together."]}}